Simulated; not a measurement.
{"series": "on bare Ge(100), with buckled dimers (p(2×2)): HfL₄ dissociates at its bond to L", "what_changes": "the ligand L", "about": "These values are gathered from the members' own records, and the series may have further members that aren't given here. A pair of members is compared in the methods that have both. The methods disagree on it if two put it in opposite orders, each by more than any stated margin, and it's otherwise too close to tell if one is within that margin. Signs are counted likewise. A percentage is null where the mean size is within the margin. Agreement between methods doesn't show that they're right.", "quantities": [{"quantity": "the barrier from the lowest earlier minimum on the surface to the saddle, in eV", "methods_and_checks": ["Plane-wave PAW DFT on slabs in the DFT code, with no zero-point terms. A learned potential proposed the structures, r²SCAN+rVV10 converged them, and any other method is a single point on those. This sort of step missed our check against measurements. Against 2 measured activation energies of water's and methanol's sticking on Si(001), with zero-point terms added, r²SCAN+rVV10 was off by 0.45 eV on average (123% of their mean size), and too low in each. On the same structures the error was 0.27 eV (74%) in HSE06-D3(BJ), 0.33 eV (92%) in rev-vdW-DF2, 0.15 eV (40%) in RPBE. An apparent activation energy of sticking is only a rough measure of the saddle's energy from the gas. No precursor was checked. RPBE has no dispersion term, so can put a state that dispersion binds, as it does a large adsorbed molecule, far too high. The methods' agreement is therefore also counted without it."], "members": [{"member": "Cl", "r²SCAN+rVV10": 0.18, "HSE06-D3(BJ)": 0.15, "rev-vdW-DF2": 0.2, "RPBE": 0.19}, {"member": "NEtMe", "note": "Its own record lists a doubt. Its saddle is very loose, or another motion's.", "r²SCAN+rVV10": 0.65, "HSE06-D3(BJ)": 0.53, "rev-vdW-DF2": 0.56, "RPBE": 0.28}, {"member": "NMe₂", "r²SCAN+rVV10": 0.45, "HSE06-D3(BJ)": 0.36, "rev-vdW-DF2": 0.46, "RPBE": 0.53}], "agreement": {"margin": 0.03, "all methods but RPBE": {"on_each_member's_sign": {"agree": 3, "disagree": 0}, "on_each_pair's_order": {"agree": 3, "disagree": 0}}, "all methods": {"on_each_member's_sign": {"agree": 3, "disagree": 0}, "on_each_pair's_order": {"agree": 2, "disagree": 1}}, "HSE06-D3(BJ) against r²SCAN+rVV10": {"on_each_member's_sign": {"agree": 3, "disagree": 0}, "on_each_pair's_order": {"agree": 3, "disagree": 0}, "mean_difference": -0.08, "mean_absolute_difference_as_percent_of_the_mean_size": 18.8, "mean_absolute_difference_in_changes_between_members_as_percent_of_their_mean_size": 19.1}, "rev-vdW-DF2 against r²SCAN+rVV10": {"on_each_member's_sign": {"agree": 3, "disagree": 0}, "on_each_pair's_order": {"agree": 3, "disagree": 0}, "mean_difference": -0.02, "mean_absolute_difference_as_percent_of_the_mean_size": 9.4, "mean_absolute_difference_in_changes_between_members_as_percent_of_their_mean_size": 23.4}, "RPBE against r²SCAN+rVV10": {"on_each_member's_sign": {"agree": 3, "disagree": 0}, "on_each_pair's_order": {"agree": 2, "disagree": 1}, "mean_difference": -0.0933, "mean_absolute_difference_as_percent_of_the_mean_size": 35.9, "mean_absolute_difference_in_changes_between_members_as_percent_of_their_mean_size": 95.7}}}, {"quantity": "the largest rise on the whole way from the reactants to the products, any desorption included, in eV", "methods_and_checks": ["Plane-wave PAW DFT on slabs in the DFT code, with no zero-point terms. A learned potential proposed the structures, r²SCAN+rVV10 converged them, and any other method is a single point on those. This sort of step missed our check against measurements. Against 2 measured activation energies of water's and methanol's sticking on Si(001), with zero-point terms added, r²SCAN+rVV10 was off by 0.45 eV on average (123% of their mean size), and too low in each. On the same structures the error was 0.27 eV (74%) in HSE06-D3(BJ), 0.33 eV (92%) in rev-vdW-DF2, 0.15 eV (40%) in RPBE. An apparent activation energy of sticking is only a rough measure of the saddle's energy from the gas. No precursor was checked. RPBE has no dispersion term, so can put a state that dispersion binds, as it does a large adsorbed molecule, far too high. The methods' agreement is therefore also counted without it."], "members": [{"member": "Cl", "r²SCAN+rVV10": 0.18, "HSE06-D3(BJ)": 0.15, "rev-vdW-DF2": 0.2, "RPBE": 0.19}, {"member": "NEtMe", "note": "Its own record lists a doubt. Its saddle is very loose, or another motion's.", "r²SCAN+rVV10": 0.65, "HSE06-D3(BJ)": 0.53, "rev-vdW-DF2": 0.56, "RPBE": 0.7}, {"member": "NMe₂", "r²SCAN+rVV10": 0.45, "HSE06-D3(BJ)": 0.36, "rev-vdW-DF2": 0.46, "RPBE": 0.53}], "agreement": {"margin": 0.03, "all methods but RPBE": {"on_each_member's_sign": {"agree": 3, "disagree": 0}, "on_each_pair's_order": {"agree": 3, "disagree": 0}}, "all methods": {"on_each_member's_sign": {"agree": 3, "disagree": 0}, "on_each_pair's_order": {"agree": 3, "disagree": 0}}, "HSE06-D3(BJ) against r²SCAN+rVV10": {"on_each_member's_sign": {"agree": 3, "disagree": 0}, "on_each_pair's_order": {"agree": 3, "disagree": 0}, "mean_difference": -0.08, "mean_absolute_difference_as_percent_of_the_mean_size": 18.8, "mean_absolute_difference_in_changes_between_members_as_percent_of_their_mean_size": 19.1}, "rev-vdW-DF2 against r²SCAN+rVV10": {"on_each_member's_sign": {"agree": 3, "disagree": 0}, "on_each_pair's_order": {"agree": 3, "disagree": 0}, "mean_difference": -0.02, "mean_absolute_difference_as_percent_of_the_mean_size": 9.4, "mean_absolute_difference_in_changes_between_members_as_percent_of_their_mean_size": 23.4}, "RPBE against r²SCAN+rVV10": {"on_each_member's_sign": {"agree": 3, "disagree": 0}, "on_each_pair's_order": {"agree": 3, "disagree": 0}, "mean_difference": 0.0467, "mean_absolute_difference_as_percent_of_the_mean_size": 10.9, "mean_absolute_difference_in_changes_between_members_as_percent_of_their_mean_size": 14.9}}}, {"quantity": "the saddle's energy from the gas, in eV", "methods_and_checks": ["Plane-wave PAW DFT on slabs in the DFT code, with no zero-point terms. A learned potential proposed the structures, r²SCAN+rVV10 converged them, and any other method is a single point on those. This sort of step missed our check against measurements. Against 2 measured activation energies of water's and methanol's sticking on Si(001), with zero-point terms added, r²SCAN+rVV10 was off by 0.45 eV on average (123% of their mean size), and too low in each. On the same structures the error was 0.27 eV (74%) in HSE06-D3(BJ), 0.33 eV (92%) in rev-vdW-DF2, 0.15 eV (40%) in RPBE. An apparent activation energy of sticking is only a rough measure of the saddle's energy from the gas. No precursor was checked. RPBE has no dispersion term, so can put a state that dispersion binds, as it does a large adsorbed molecule, far too high. The methods' agreement is therefore also counted without it."], "members": [{"member": "Cl", "r²SCAN+rVV10": -0.93, "HSE06-D3(BJ)": -1.2, "rev-vdW-DF2": -0.64, "RPBE": 0.15}, {"member": "NEtMe", "note": "Its own record lists a doubt. Its saddle is very loose, or another motion's.", "r²SCAN+rVV10": -2.13, "HSE06-D3(BJ)": -2.34, "rev-vdW-DF2": -1.55, "RPBE": 0.7}, {"member": "NMe₂", "r²SCAN+rVV10": -2.5, "HSE06-D3(BJ)": -2.61, "rev-vdW-DF2": -1.79, "RPBE": 0.51}], "agreement": {"margin": 0.03, "all methods but RPBE": {"on_each_member's_sign": {"agree": 3, "disagree": 0}, "on_each_pair's_order": {"agree": 3, "disagree": 0}}, "all methods": {"on_each_member's_sign": {"agree": 0, "disagree": 3}, "on_each_pair's_order": {"agree": 1, "disagree": 2}}, "HSE06-D3(BJ) against r²SCAN+rVV10": {"on_each_member's_sign": {"agree": 3, "disagree": 0}, "on_each_pair's_order": {"agree": 3, "disagree": 0}, "mean_difference": -0.197, "mean_absolute_difference_as_percent_of_the_mean_size": 10.6, "mean_absolute_difference_in_changes_between_members_as_percent_of_their_mean_size": 10.2}, "rev-vdW-DF2 against r²SCAN+rVV10": {"on_each_member's_sign": {"agree": 3, "disagree": 0}, "on_each_pair's_order": {"agree": 3, "disagree": 0}, "mean_difference": 0.527, "mean_absolute_difference_as_percent_of_the_mean_size": 28.4, "mean_absolute_difference_in_changes_between_members_as_percent_of_their_mean_size": 26.8}, "RPBE against r²SCAN+rVV10": {"on_each_member's_sign": {"agree": 0, "disagree": 3}, "on_each_pair's_order": {"agree": 1, "disagree": 2}, "mean_difference": 2.31, "mean_absolute_difference_as_percent_of_the_mean_size": 124.5, "mean_absolute_difference_in_changes_between_members_as_percent_of_their_mean_size": 122.9}}}, {"quantity": "the adsorption energy, in eV", "methods_and_checks": ["Plane-wave PAW DFT on slabs in the DFT code, with no zero-point terms. A learned potential proposed the structures, r²SCAN+rVV10 converged them, and any other method is a single point on those. This sort of step missed our check against measurements. Against 2 measured activation energies of water's and methanol's sticking on Si(001), with zero-point terms added, r²SCAN+rVV10 was off by 0.45 eV on average (123% of their mean size), and too low in each. On the same structures the error was 0.27 eV (74%) in HSE06-D3(BJ), 0.33 eV (92%) in rev-vdW-DF2, 0.15 eV (40%) in RPBE. An apparent activation energy of sticking is only a rough measure of the saddle's energy from the gas. No precursor was checked. RPBE has no dispersion term, so can put a state that dispersion binds, as it does a large adsorbed molecule, far too high. The methods' agreement is therefore also counted without it."], "members": [{"member": "Cl", "r²SCAN+rVV10": -1.11, "HSE06-D3(BJ)": -1.35, "rev-vdW-DF2": -0.83, "RPBE": -0.04}, {"member": "NEtMe", "note": "Its own record lists a doubt.", "r²SCAN+rVV10": -2.78, "HSE06-D3(BJ)": -2.87, "rev-vdW-DF2": -2.11, "RPBE": 0.43}, {"member": "NMe₂", "r²SCAN+rVV10": -2.95, "HSE06-D3(BJ)": -2.97, "rev-vdW-DF2": -2.25, "RPBE": -0.02}], "agreement": {"margin": 0.03, "all methods but RPBE": {"on_each_member's_sign": {"agree": 3, "disagree": 0}, "on_each_pair's_order": {"agree": 3, "disagree": 0}}, "all methods": {"on_each_member's_sign": {"agree": 1, "disagree": 1, "too_close_to_tell": 1}, "on_each_pair's_order": {"agree": 1, "disagree": 1, "too_close_to_tell": 1}}, "HSE06-D3(BJ) against r²SCAN+rVV10": {"on_each_member's_sign": {"agree": 3, "disagree": 0}, "on_each_pair's_order": {"agree": 3, "disagree": 0}, "mean_difference": -0.117, "mean_absolute_difference_as_percent_of_the_mean_size": 5.1, "mean_absolute_difference_in_changes_between_members_as_percent_of_their_mean_size": 12.0}, "rev-vdW-DF2 against r²SCAN+rVV10": {"on_each_member's_sign": {"agree": 3, "disagree": 0}, "on_each_pair's_order": {"agree": 3, "disagree": 0}, "mean_difference": 0.55, "mean_absolute_difference_as_percent_of_the_mean_size": 24.1, "mean_absolute_difference_in_changes_between_members_as_percent_of_their_mean_size": 22.8}, "RPBE against r²SCAN+rVV10": {"on_each_member's_sign": {"agree": 1, "disagree": 1, "too_close_to_tell": 1}, "on_each_pair's_order": {"agree": 1, "disagree": 1, "too_close_to_tell": 1}, "mean_difference": 2.4, "mean_absolute_difference_as_percent_of_the_mean_size": 105.4, "mean_absolute_difference_in_changes_between_members_as_percent_of_their_mean_size": 116.3}}}, {"quantity": "the reaction energy, in eV", "methods_and_checks": ["Plane-wave PAW DFT on slabs in the DFT code, with no zero-point terms. A learned potential proposed the structures, r²SCAN+rVV10 converged them, and any other method is a single point on those. This sort of step missed our check against measurements. Against 2 measured activation energies of water's and methanol's sticking on Si(001), with zero-point terms added, r²SCAN+rVV10 was off by 0.45 eV on average (123% of their mean size), and too low in each. On the same structures the error was 0.27 eV (74%) in HSE06-D3(BJ), 0.33 eV (92%) in rev-vdW-DF2, 0.15 eV (40%) in RPBE. An apparent activation energy of sticking is only a rough measure of the saddle's energy from the gas. No precursor was checked. RPBE has no dispersion term, so can put a state that dispersion binds, as it does a large adsorbed molecule, far too high. The methods' agreement is therefore also counted without it."], "members": [{"member": "Cl", "note": "In RPBE another of its products lies lower.", "r²SCAN+rVV10": -1.0, "HSE06-D3(BJ)": -1.28, "rev-vdW-DF2": -0.68, "RPBE": 0.37}, {"member": "NEtMe", "note": "Its own record lists a doubt. In RPBE another of its products lies lower.", "r²SCAN+rVV10": -2.93, "HSE06-D3(BJ)": -3.12, "rev-vdW-DF2": -2.13, "RPBE": 0.67}, {"member": "NMe₂", "r²SCAN+rVV10": -2.65, "HSE06-D3(BJ)": -2.83, "rev-vdW-DF2": -1.93, "RPBE": 0.37}], "agreement": {"margin": 0.03, "all methods but RPBE": {"on_each_member's_sign": {"agree": 3, "disagree": 0}, "on_each_pair's_order": {"agree": 3, "disagree": 0}}, "all methods": {"on_each_member's_sign": {"agree": 0, "disagree": 3}, "on_each_pair's_order": {"agree": 0, "disagree": 2, "too_close_to_tell": 1}}, "HSE06-D3(BJ) against r²SCAN+rVV10": {"on_each_member's_sign": {"agree": 3, "disagree": 0}, "on_each_pair's_order": {"agree": 3, "disagree": 0}, "mean_difference": -0.217, "mean_absolute_difference_as_percent_of_the_mean_size": 9.9, "mean_absolute_difference_in_changes_between_members_as_percent_of_their_mean_size": 5.2}, "rev-vdW-DF2 against r²SCAN+rVV10": {"on_each_member's_sign": {"agree": 3, "disagree": 0}, "on_each_pair's_order": {"agree": 3, "disagree": 0}, "mean_difference": 0.613, "mean_absolute_difference_as_percent_of_the_mean_size": 28.0, "mean_absolute_difference_in_changes_between_members_as_percent_of_their_mean_size": 24.9}, "RPBE against r²SCAN+rVV10": {"on_each_member's_sign": {"agree": 0, "disagree": 3}, "on_each_pair's_order": {"agree": 0, "disagree": 2, "too_close_to_tell": 1}, "mean_difference": 2.66, "mean_absolute_difference_as_percent_of_the_mean_size": 121.4, "mean_absolute_difference_in_changes_between_members_as_percent_of_their_mean_size": 115.5}}}]}